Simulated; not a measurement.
{"formula": "ZnScRhO4", "space_group": "Imma", "property": "large polarons", "method": {"name": "r²SCAN, by Fröhlich's model and Feynman's solution of it, from the band masses, the Born charges and the vibrations at Γ", "program": "dft", "known_error": "In our tests on six simple semiconductors and halides, the electrons' coupling lay within 20% of the value that follows from measurements in five (listed by Devreese, arXiv:cond-mat/0004497) and was half of it in CuCl (whose measured phonon we took from memory), and holes, edges of d or f bands and compounds of Pb, Bi or Po weren't tested."}, "notes": ["Masses are in electron masses, at the polar phonons' energy from each band edge, and α is the Fröhlich coupling. The model leaves out short-range forces, which can trap a carrier whatever its α.", "Here k is in the reciprocal vectors of the cell that is given.", "The remaining notes are on the crystal's structure and ground state.", "The gap of an oxide of Zn, Cd, In or tetravalent Sn in r²SCAN is often half the real one."], "caution": "Some of these results are doubtful; see the notes after them.", "structure": {"cell": {"a": 6.128, "b": 6.156, "c": 8.406}, "sites": [["Zn", "4e", 0, 0.25, 0.6168], ["Sc", "4a", 0, 0, 0], ["Rh", "4c", 0.25, 0.25, 0.25], ["O", "8h", 0, 0.0238, 0.2514], ["O", "8i", 0.2301, 0.25, 0.0042]], "relaxed_in": "r²SCAN", "starting_structure": "a calculated one from the Alexandria database"}, "values": {"electron_frohlich_coupling": 1.31, "electron_polaron_binding_meV": 81, "electron_polaron_mass_m_e": 0.77, "hole_frohlich_coupling": 2.41, "hole_polaron_binding_meV": 152, "hole_polaron_mass_m_e": 3.3, "mean_longitudinal_polar_phonon_meV": 61}, "ground_state": {"method": "r²SCAN", "program": "dft", "energy_above_hull_meV_per_atom": 5, "magnetic_order": "none"}, "notes_on_the_results": {"notes": ["ε∞ is 5.41 and ε₀ is 13.2, and 1/ε∞ − 1/ε₀, as a mean over directions, is 0.110. The longitudinal polar modes that screen most lie between 31 and 82 meV.", "Electrons, at the zone-boundary point k = (0, 0, 1): the conductivity mass is 0.60, and α uses ⟨√m⟩² = 0.61. Summed over the polar modes, α is 1.31, and with a mean phonon of 61 meV the length √(ħ/2mω) is 10.2 Å. The polaron is bound by 80.8 meV, and its mass is 0.77.", "Holes, at the zone-boundary point k = (0, 0, 1): the conductivity mass is 2.0, and α uses ⟨√m⟩² = 2.0. Summed over the polar modes, α is 2.41, and with a mean phonon of 61 meV the length √(ħ/2mω) is 5.5 Å. The polaron is bound by 152 meV, and its mass is 3.3. So heavy a carrier, with so short a length, may really be a small polaron, which this model doesn't describe.", "With so narrow a calculated gap, ε∞ and a light band's mass can be far off, and the polarons' values with them."]}, "run_times": {"this_property": ["r²SCAN DFPT Γ-point phonons, permittivity and Born charges with their ground state (14 atoms, 5×5×5 k-mesh, further k-points of its own for the field's response): 41 s on 16 vCPUs (AMD EPYC).", "r²SCAN single point with band energies (14 atoms, 4×4×4 k-mesh, bands at 56 k-points): 36 s on 4 vCPUs (Intel Xeon).", "Together these used 13 vCPU-minutes."]}}